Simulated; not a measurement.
{"material": "amorphous SiO₂/largely crystalline HfO₂ with an oxide layer of 75% Ba and 25% Dy", "family": "dipole layers between amorphous silica and largely crystalline hafnia", "design": {"dopant": "Ba", "codopant": "Dy", "share": 25}, "added_cations_1e14_per_cm2": {"Ba": 5.44, "Dy": 1.81}, "method": "Learned potentials made this structure. NEP89 quenched the two films, and PET-MAD relaxed them, and then, with every mass set to 25 u, melted the middle of the stack at 5000 K, held it at 3200 K for 4.5 ps, cooled it to 1400 K in 9 ps and then to 100 K, and relaxed it. r²SCAN in our DFT code at 500 eV (PAW, Γ point, dipole correction) then relaxed it for up to 12 steps, towards 0.12 eV/Å. Atoms tagged 0 stayed where the potentials put them, and those tagged 2 moved as one body. The undoped stacks' and crystalline oxides' values were calculated beforehand in our DFT code, with the same PAW files. A threshold shift is the vacuum step of a blank, which is the same stack with a layer of HfO₂, less this stack's. The learned potential is poor for open 4f shells, so it melted Y in place of Dy, and only the DFT relaxation tells the two apart. There Dy is trivalent, with its 4f electrons held in the core, so their levels are left out of the gap.", "check_against_measurements": "This method missed its check: for six elements, differences between mean shifts were 0.32 V off, where 0.25 was allowed and predicting no change gives 0.44. That supports a large change's direction, and not its size. The other quantities are unchecked. No measured shift was compared for Ba. Measured with Dy alone, in other stacks: about −0.25 V from a 1 nm cap, of which an unknown share reached the interface (Van Elshocht et al., Journal of Vacuum Science and Technology B 27, 209, 2009).", "limits": "There is no silicon channel, gate metal or fixed charge, and the layer was put at the interface by hand. The potentials have no explicit long-range electrostatics. PET-MAD's energies favour large dipoles more than r²SCAN's do, so it probably exaggerates differences between layers. The slab's free faces can set its gap. The melt's height is fixed by an assumed volume for each oxide, which the added thickness mostly repeats.", "note": "This is one small glass. Its step scatters from glass to glass by 0.6 to 1.2 V, depending on the layer, so only the mean of many is a prediction. A state's shares are as our DFT code divides it among the atoms, and another division would give other shares.", "caution": "Some of these results are doubtful; see the notes after them.", "zero_of_the_shifts": "The blank only adds HfO₂ to HfO₂, which should shift nothing, yet its vacuum step lies 0.26 ± 0.05 V from that of the stack with no layer, for an unknown cause. So the zero of these shifts is unsure by about that much, and those from the blank were mostly more negative than the measured ones.", "threshold_shift_of_all_cells_V": {"mean": -1.202, "standard_error": 0.08, "cells": 128, "mean_from_the_stack_with_no_layer": -0.937}, "r2SCAN": {"vacuum_step_hafnia_less_silica_eV": 0.212, "slab_gap_eV": 3.807, "highest_filled_state_shares": {"O": 0.95, "Si": 0.0, "Hf": 0.03, "Dy": 0.0, "Ba": 0.02}, "lowest_empty_state_shares": {"O": 0.68, "Si": 0.26, "Hf": 0.0, "Dy": 0.01, "Ba": 0.04}, "threshold_shift_V": -1.838, "largest_force_left_eV_per_angstrom": 0.096, "dopants": {"Ba": {"effective_coordination_number": 4.65, "oxygen_bond_angstrom": 2.652, "share_of_its_oxygens_on_Si": 0.26, "share_of_its_oxygens_on_Hf": 0.68}, "Dy": {"effective_coordination_number": 5.2, "oxygen_bond_angstrom": 2.244, "share_of_its_oxygens_on_Si": 0.45, "share_of_its_oxygens_on_Hf": 0.45}}, "Si_O_Si_bridges": 45, "oxygens_on_one_Si": 6, "O_O_bonds": 0}, "structure_from_the_learned_potentials": {"cell_angstrom": [10.5, 10.5, 30.0], "elements": "O Si O O O O O O O O O O O Si Si Si O O Si Si O O O O Si Si O Si Si O Si O Si O O O O Si O Si Si O O O Si O O O O O Si O O O O O O O Si O Si O Si O O Si Si Si Si O O O O Hf O O O Hf O O O Hf O O Hf O O Hf Hf O O Hf O O O O Hf O O O O Hf Hf O Hf O Hf Hf O Hf O O O Hf O O Hf O O Hf O O O Hf Hf O Hf O O O O Hf Hf O O Hf O O O O O Hf O O O O Dy O O Ba Ba Ba Ba O O O O O Ba Dy Ba", "tags": "10011000111011110011001000001110011011000111110101101001111000011100110012112122211122112221111112212122222121121222112122112111221221122111222111111111111111111", "positions_angstrom": [[8.894, 8.686, 10.349], [8.002, 7.991, 6.272], [7.133, 3.147, 7.643], [7.976, 6.466, 9.636], [1.316, 4.792, 13.527], [8.863, 3.274, 5.735], [6.727, 7.056, 5.886], [1.797, 2.548, 8.722], [9.704, 6.206, 12.676], [8.763, 0.025, 18.287], [1.206, 5.66, 10.93], [3.029, 1.208, 6.808], [1.677, 9.746, 12.235], [7.665, 9.621, 10.872], [9.265, 1.923, 13.778], [5.079, 9.622, 12.286], [7.755, 9.486, 5.61], [6.931, 1.698, 5.386], [5.124, 4.714, 11.815], [4.083, 1.943, 12.926], [6.109, 5.636, 8.018], [7.339, 0.576, 7.747], [9.791, 2.787, 10.551], [2.779, 5.827, 8.624], [5.842, 5.8, 6.431], [6.678, 1.872, 8.514], [9.803, 2.257, 8.191], [6.895, 0.259, 6.188], [5.104, 9.101, 9.528], [4.782, 3.127, 12.063], [0.796, 5.908, 12.549], [10.271, 7.116, 8.403], [10.006, 3.238, 6.873], [2.633, 1.65, 12.21], [5.068, 0.596, 12.905], [5.298, 10.439, 6.19], [6.127, 4.962, 10.531], [8.415, 2.057, 11.039], [10.113, 4.796, 7.318], [2.876, 5.554, 7.024], [8.895, 7.682, 9.062], [7.163, 2.196, 10.026], [8.259, 2.622, 12.573], [6.575, 9.805, 9.696], [2.527, 8.35, 12.093], [3.899, 2.145, 14.488], [8.03, 8.326, 7.857], [3.766, 5.426, 11.223], [1.516, 6.285, 6.439], [7.971, 6.124, 15.187], [1.286, 0.803, 11.944], [4.183, 9.732, 8.356], [8.47, 0.448, 11.299], [0.881, 2.665, 6.223], [4.234, 6.1, 6.3], [2.71, 7.722, 10.604], [9.519, 3.221, 14.709], [4.373, 9.699, 10.839], [2.626, 6.095, 10.262], [3.01, 3.944, 6.831], [10.464, 6.344, 6.98], [6.355, 4.455, 5.616], [4.367, 0.51, 7.394], [0.121, 1.278, 13.014], [0.836, 0.88, 10.377], [6.397, 6.158, 9.488], [2.219, 2.569, 7.142], [7.271, 3.165, 6.03], [0.359, 2.145, 9.446], [5.429, 7.506, 9.628], [9.401, 7.14, 5.973], [5.075, 1.674, 8.296], [4.004, 3.497, 17.2], [9.169, 10.098, 24.186], [3.848, 9.902, 20.471], [0.409, 0.448, 16.689], [5.669, 8.635, 22.792], [9.196, 6.592, 20.444], [2.169, 0.858, 22.606], [2.17, 3.383, 22.794], [7.42, 0.892, 24.561], [3.898, 3.187, 19.102], [0.101, 5.274, 19.732], [9.136, 7.879, 18.896], [7.418, 7.516, 23.082], [3.918, 6.143, 24.553], [4.033, 8.573, 16.657], [7.301, 8.948, 18.538], [2.17, 10.1, 24.187], [3.92, 8.95, 24.613], [9.167, 0.852, 22.603], [5.556, 0.58, 20.436], [7.353, 2.147, 20.946], [7.842, 5.26, 19.607], [2.171, 1.969, 18.954], [5.733, 7.398, 18.775], [7.23, 3.365, 19.226], [3.92, 0.892, 24.557], [2.17, 8.633, 22.795], [7.444, 3.14, 17.265], [5.67, 6.109, 22.6], [2.052, 6.282, 20.368], [3.919, 2.268, 23.086], [9.169, 3.378, 22.797], [5.669, 4.852, 24.182], [7.416, 3.702, 24.612], [3.918, 7.519, 23.084], [0.648, 3.35, 19.366], [7.418, 8.95, 24.609], [3.843, 8.648, 18.61], [3.909, 1.947, 20.939], [0.421, 3.699, 24.612], [7.384, 7.387, 21.016], [5.67, 10.101, 24.186], [9.171, 8.629, 22.794], [0.417, 6.14, 24.562], [9.043, 0.803, 20.416], [3.953, 7.046, 20.923], [9.173, 6.102, 22.601], [2.133, 0.538, 20.38], [2.164, 6.107, 22.603], [3.92, 3.702, 24.612], [9.189, 2.479, 19.189], [0.138, 9.511, 18.045], [0.419, 7.513, 23.087], [5.553, 10.016, 18.58], [5.787, 6.274, 20.431], [0.224, 10.196, 20.128], [0.42, 8.949, 24.614], [7.419, 6.143, 24.553], [2.143, 9.793, 18.537], [2.169, 4.851, 24.185], [7.418, 2.265, 23.087], [0.486, 7.431, 21.016], [5.404, 4.461, 19.747], [0.42, 2.264, 23.086], [5.669, 3.384, 22.792], [7.394, 10.097, 20.457], [2.451, 4.379, 19.903], [0.463, 2.082, 20.992], [5.672, 0.858, 22.605], [9.169, 4.85, 24.186], [0.417, 0.89, 24.558], [5.626, 2.007, 18.967], [7.273, 8.614, 16.637], [0.289, 3.53, 17.411], [8.185, 4.935, 13.522], [0.208, 8.204, 16.522], [3.96, 8.61, 12.98], [1.98, 3.458, 15.433], [2.172, 9.385, 15.349], [9.661, 5.897, 17.063], [5.582, 1.445, 16.403], [1.631, 7.34, 12.984], [5.932, 5.257, 13.095], [8.54, 0.844, 14.715], [2.535, 7.088, 18.686], [6.68, 9.14, 12.16], [5.624, 6.515, 16.161], [9.311, 1.948, 16.843], [8.807, 8.657, 14.674]]}, "structure_after_r2SCAN": {"cell_angstrom": [10.5, 10.5, 30.0], "elements": "O Si O O O O O O O O O O O Si Si Si O O Si Si O O O O Si Si O Si Si O Si O Si O O O O Si O Si Si O O O Si O O O O O Si O O O O O O O Si O Si O Si O O Si Si Si Si O O O O Hf O O O Hf O O O Hf O O Hf O O Hf Hf O O Hf O O O O Hf O O O O Hf Hf O Hf O Hf Hf O Hf O O O Hf O O Hf O O Hf O O O Hf Hf O Hf O O O O Hf Hf O O Hf O O O O O Hf O O O O Dy O O Ba Ba Ba Ba O O O O O Ba Dy Ba", "tags": "10011000111011110011001000001110011011000111110101101001111000011100110012112122211122112221111112212122222121121222112122112111221221122111222111111111111111111", "positions_angstrom": [[8.904, 8.706, 10.329], [8.002, 7.991, 6.272], [7.133, 3.147, 7.643], [7.972, 6.471, 9.636], [1.484, 4.731, 13.353], [8.863, 3.274, 5.735], [6.727, 7.056, 5.886], [1.797, 2.548, 8.722], [9.758, 6.136, 12.614], [8.836, 0.475, 18.025], [1.2, 5.662, 10.837], [3.029, 1.208, 6.808], [1.652, 9.74, 12.219], [7.664, 9.633, 10.846], [9.308, 2.093, 13.692], [5.086, 9.63, 12.254], [7.755, 9.486, 5.61], [6.931, 1.698, 5.386], [5.104, 4.752, 11.835], [4.067, 1.913, 12.887], [6.109, 5.636, 8.018], [7.339, 0.576, 7.747], [9.808, 2.789, 10.532], [2.779, 5.827, 8.624], [5.842, 5.8, 6.431], [6.678, 1.872, 8.514], [9.803, 2.257, 8.191], [6.895, 0.259, 6.188], [5.11, 9.091, 9.517], [4.755, 3.174, 12.137], [0.843, 5.856, 12.473], [10.271, 7.116, 8.403], [10.006, 3.238, 6.873], [2.658, 1.612, 12.099], [5.136, 0.635, 12.786], [5.298, 10.439, 6.19], [6.114, 4.959, 10.538], [8.415, 2.084, 11.016], [10.113, 4.796, 7.318], [2.876, 5.554, 7.024], [8.895, 7.682, 9.062], [7.156, 2.21, 10.012], [8.244, 2.695, 12.508], [6.578, 9.803, 9.67], [2.516, 8.343, 12.089], [3.813, 1.928, 14.454], [8.03, 8.326, 7.857], [3.766, 5.453, 11.199], [1.516, 6.285, 6.439], [8.005, 6.47, 15.04], [1.283, 0.796, 11.895], [4.183, 9.732, 8.356], [8.457, 0.468, 11.276], [0.881, 2.665, 6.223], [4.234, 6.1, 6.3], [2.718, 7.744, 10.583], [9.595, 3.443, 14.524], [4.38, 9.699, 10.811], [2.629, 6.117, 10.246], [3.01, 3.944, 6.831], [10.464, 6.344, 6.98], [6.355, 4.455, 5.616], [4.367, 0.51, 7.394], [0.119, 1.327, 12.941], [0.817, 0.848, 10.329], [6.394, 6.149, 9.497], [2.219, 2.569, 7.142], [7.271, 3.165, 6.03], [0.362, 2.14, 9.439], [5.431, 7.501, 9.615], [9.401, 7.14, 5.973], [5.075, 1.674, 8.296], [4.162, 4.012, 16.896], [9.251, 10.578, 23.879], [3.925, 10.368, 20.212], [0.543, 0.957, 16.492], [5.751, 9.114, 22.485], [9.287, 7.044, 20.164], [2.251, 1.337, 22.299], [2.252, 3.862, 22.487], [7.502, 1.371, 24.254], [4.002, 3.64, 18.783], [0.189, 5.727, 19.458], [9.247, 8.318, 18.595], [7.5, 7.995, 22.775], [4.0, 6.622, 24.246], [4.166, 9.012, 16.471], [7.384, 9.34, 18.32], [2.252, 10.579, 23.88], [4.002, 9.43, 24.306], [9.249, 1.331, 22.296], [5.643, 1.041, 20.164], [7.419, 2.612, 20.647], [7.908, 5.708, 19.358], [2.268, 2.429, 18.617], [5.826, 7.805, 18.493], [7.3, 3.818, 18.928], [4.002, 1.372, 24.25], [2.252, 9.112, 22.488], [7.508, 3.568, 16.978], [5.752, 6.588, 22.294], [2.133, 6.724, 20.078], [4.001, 2.747, 22.78], [9.251, 3.857, 22.49], [5.751, 5.331, 23.876], [7.498, 4.181, 24.305], [4.0, 7.998, 22.777], [0.752, 3.813, 19.098], [7.5, 9.429, 24.302], [3.923, 9.051, 18.421], [3.986, 2.418, 20.629], [0.503, 4.178, 24.305], [7.471, 7.875, 20.689], [5.752, 10.58, 23.879], [9.253, 9.108, 22.487], [0.499, 6.62, 24.255], [9.12, 1.264, 20.137], [4.043, 7.537, 20.578], [9.255, 6.581, 22.294], [2.226, 1.015, 20.082], [2.246, 6.586, 22.296], [4.002, 4.181, 24.305], [9.267, 2.947, 18.922], [0.214, 9.974, 17.789], [0.501, 7.992, 22.78], [5.646, 10.424, 18.359], [5.894, 6.697, 20.149], [0.31, 10.671, 19.849], [0.502, 9.428, 24.307], [7.501, 6.622, 24.246], [2.239, 10.219, 18.271], [2.251, 5.33, 23.878], [7.5, 2.744, 22.78], [0.571, 7.896, 20.707], [5.49, 4.903, 19.438], [0.502, 2.743, 22.779], [5.751, 3.864, 22.485], [7.487, 10.56, 20.19], [2.55, 4.831, 19.595], [0.564, 2.547, 20.692], [5.754, 1.338, 22.298], [9.251, 5.329, 23.879], [0.499, 1.369, 24.251], [5.713, 2.431, 18.662], [7.315, 9.093, 16.407], [0.349, 4.008, 17.164], [8.16, 5.081, 13.54], [0.289, 8.706, 16.238], [3.959, 8.641, 12.956], [2.12, 3.587, 15.404], [2.334, 9.954, 15.227], [9.864, 6.359, 16.802], [5.816, 1.573, 16.21], [1.632, 7.302, 12.924], [5.903, 5.348, 13.089], [8.537, 1.109, 14.687], [2.586, 7.501, 18.373], [6.685, 9.128, 12.125], [5.616, 6.828, 15.995], [9.381, 2.375, 16.672], [8.85, 8.97, 14.476]]}, "notes_on_the_results": {"known_limit": "Where our DFT code holds a lanthanide's 4f shell in the core, it uses pslibrary's PAW files with an added f projector. That projector was set by agreement with VASP, so a repeat in VASP isn't wholly independent. "}, "run_times": ["melt and quench of 2 cells with the learned potential PET-MAD, 64 runs (161 atoms): 2,192 to 5,043 s each on 4 vCPUs (AMD EPYC, Intel Xeon).", "r²SCAN relaxation in our DFT code, 128 runs (161 atoms): 113 to 1,314 s each on 16 vCPUs (AMD EPYC, Intel Xeon).", "HSE06 single point in our DFT code, 4 runs (161 atoms): 537 to 1,134 s each on 16 vCPUs (AMD EPYC, Intel Xeon)."]}